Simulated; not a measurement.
{"formula": "AcRuO4Br", "space_group": "C2/m", "property": "magnetic ground state among collinear orders", "method": {"name": "r²SCAN", "program": "dft", "known_error": "On insulators without a U in our tests, it told rightly whether a magnet has a net moment or is an antiferromagnet in 124 of 135, missed measured ordered moments by 0.4 μB on average, and gave an order to 9 of 22 that really have none."}, "notes": ["The moments are spins alone, and a site's is that within a sphere whose radius is about 0.4 of its atom's shortest bond. That holds only a third to three quarters of a 4d or 5d ion's spin.", "A label such as O1 counts that element's sites, in the structure's order.", "The values with spin–orbit coupling rest on a further run, with no atom moved and the spins started along c. All the others leave it out.", "The magnetic orders were compared without spin–orbit coupling, which is strong on Ru, and can change which is lowest."], "caution": "Some of these results are doubtful; see the notes after them.", "values": {"magnetic_order": "antiferromagnetic", "kind_of_order_is_decided_in_this_method": true, "net_moment_μB_per_formula_unit": 0.0, "site_moments_μB": {"Ru": [0.76, -0.76], "O1": [0.16, -0.16], "O2": [0.18, -0.18], "O3": [0.16, -0.16]}, "with_spin_orbit": {"sizes_of_spin_moments_μB": {"Ru": 0.76, "O": 0.17}}, "without_it_on_the_same_k_points": {"sizes_of_spin_moments_μB": {"Ru": 0.76, "O": 0.17}}, "list_of_orders": [{"order": "the ground state's order (spins opposed in all of the Ru–Ru pairs at 4.27 Å, all at 4.95 Å and none at 5.34 Å)", "energy_meV_per_magnetic_atom": -8.0}, {"order": "spins opposed in all of the Ru–Ru pairs at 4.27 Å, all at 4.95 Å and half at 5.34 Å", "energy_meV_per_magnetic_atom": -7.4}, {"order": "spins opposed in all of the Ru–Ru pairs at 4.27 Å, all at 4.95 Å and all at 5.34 Å", "energy_meV_per_magnetic_atom": -7.1}, {"order": "spins opposed in all of the Ru–Ru pairs at 4.27 Å, none at 4.95 Å and all at 5.34 Å", "energy_meV_per_magnetic_atom": -6.4}, {"order": "parallel spins", "energy_meV_per_magnetic_atom": 0}]}, "structure": {"cell": {"a": 10.996, "b": 7.609, "c": 7.252, "beta": 103.5}, "sites": [["Ac", "4i", 0.2307, 0, 0.1311], ["Ru", "4i", 0.3673, 0, 0.7328], ["Br", "4i", 0.0235, 0, 0.7528], ["O", "4i", 0.2894, 0, 0.4949], ["O", "4i", 0.4714, 0, 0.2338], ["O", "8j", 0.1844, 0.3271, 0.1331]], "relaxed_in": "r²SCAN", "starting_structure": "a calculated one from the Alexandria database"}, "ground_state": {"method": "r²SCAN", "program": "dft", "energy_above_hull_meV_per_atom": 56}, "notes_on_the_results": {"notes": ["By their coarse meshes of k-points, the list's energies can be several meV off.", "Spins are opposed in all of the Ru–Ru pairs at 4.27 Å and in all at 4.95 Å. The spins form alternating (011) layers, 2.6 Å apart.", "This is the lowest state found from 13 collinear starts. The list's distances and energies, per Ru, are from rougher runs with fewer k-points, on the structure relaxed from parallel spins. With the full k-points, and relaxed only where that promised a gain, this state lies 8.0 meV per Ru below parallel spins. Relaxing this order promised next to no gain, so its structure is the one to which the parallel start relaxed. The list leaves out further states, from −4.7 up.", "Without a U, the gap in r²SCAN of a compound with moments on an open d shell can be several times too narrow."]}}